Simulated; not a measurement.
{"property": "hyperfine couplings of a paramagnetic defect, as ESR and ENDOR would see them", "host": "α-Al₂O₃", "formula": "Al2O3", "defect": "Mg on a site of Al next to Mg on a site of Al", "symbol": "Mg_Al–Mg_Al", "charge": 0, "spin_S": "1", "method": "Every coupling is calculated by DFT, and not measured, in the plane-wave PAW program VASP 6.6.1 (a patched build), with the tensors as in Szász, Hornos, Marsman and Gali (Phys. Rev. B 88, 075202). Each is under its method's name: the screened hybrid HSE06; DD-PBE0, an unscreened hybrid with a share of 1/ε∞ = 0.322 of exact exchange (with ε∞ from r²SCAN in our DFT code); the meta-GGA r²SCAN; or the GGA PBEsol. With less exact exchange a trapped carrier tends to spread further. The cell has 190 sites, on r²SCAN's lattice from our DFT code, with the Γ point alone, a cutoff of 405 eV and the PAW files Al_GW, Mg_pv and O. The starting structure and the spin came from an earlier search over sites, shapes and spins, in r²SCAN and HSE06 in our DFT code. HSE06 relaxed it at that spin, aiming at forces under 0.05 eV/Å. Each method was then made self-consistent at that one structure and spin, from HSE06's orbitals. The contact term includes VASP's perturbative term for the core's polarisation at O, which VASP finds with a GGA's potential in every method. It leaves out the frozen core's polarisation at Al and Mg. No zero-field splitting is given, since this method can't give one for spins on heavier atoms or on separate anions. The calculation is scalar-relativistic, with no spin–orbit coupling, and so has no g shift and no orbital term. It has no vibrations either. Nuclear spins, moments and abundances are from EasySpin's table, after Stone (IAEA INDC(NDS)-0658 and 0650).", "lab_check": "For nuclei other than transition-metal guests' own, the method passed its check against 73 measured couplings of 45 centres: HSE06's median error in a coupling's size was 7%, with 65 within 30%. DD-PBE0's was 7%, r²SCAN's 10% and PBEsol's 19%. HSE06's median error in 16 measured quadrupole couplings' sizes was 8%, and 58 of 71 centres had the point group of their source's model. Signs weren't checked, and many of the measured values were read from abstracts or from others' tables. Another 8 measured centres have no finished calculation.", "known_error": "In tests in HSE06 on a few centres, the largest coupling of the atom with the most spin changed by up to 7% in a cell twice as large (5 centres, in SiC, AlN, Si₃N₄ and HfO₂), by up to 3% with a higher cutoff and finer grids (9 centres), and by under 1% when relaxed further (10). In the first two of those tests, weaker couplings changed by up to 11% and 6%. All of those were at the Γ point. For five more centres in smaller cells of InGaZnO₄, In₂O₃ and ZnO, three of them at a mean-value point, the higher cutoff and finer grids changed none by over 4%. In narrower gaps the spin reaches further, and the errors are larger: for Se⁺ in Si, in PBEsol, 512 sites on a mesh changed the nearest Si's coupling by about 20%, and a weaker one by over a factor of two. Each PAW file was tested on a few small radicals or free ions, against all-electron X2C in PySCF in the same functional, with the coupling's operator by our own code. Each isotope below has VASP's error in a for the worst test with s-like spin, and for the worst with pure p or d spin, whose a comes from polarisation alone, where there was such a test. Those errors are percentages of the all-electron HSE06 value, and a positive one lies on the side away from zero. With p or d spin, much of r²SCAN's and PBEsol's difference from HSE06 in a is this error in the core's treatment, so b and the atoms' spins compare the functionals more fairly. The field gradients weren't tested in that way. Quadrupole couplings of B, Zn, Ga, Ge and In may be somewhat off. Searching 61 defects again, with three times the random moves, found a lower state at 7 of their 183 stable charges (4%).", "definitions": "Couplings are for H = S·A·I, with the state's whole spin S, and include the sign of the isotope's magnetic moment. The isotropic part a is the contact term. The axial part b is half of the dipolar principal value of largest size, so an axial tensor has a + 2b along its axis and a − b across it. At g = 2, 28.0 MHz splits a line by 1 mT. Vzz is the electric field gradient's principal value of largest size, and η is |Vxx − Vyy|/|Vzz|. In the methods other than HSE06, b and Vzz are from the principal values whose axes lie nearest to HSE06's. An atom's spin is the net spin, in electrons, of all the space that is nearer to it than to any other atom, so a vacancy's is shared among its neighbours. The parts by angular momentum are those within its PAW sphere, which misses much of a diffuse orbital and can take in some of a neighbour's. Places are in Å from the defect's middle. They and the axes are in the Cartesian frame of the primitive cell below. A small v is a vacancy.", "notes": ["Another state, with S = 0, was relaxed too, and in HSE06 lies 0.29 eV above this one.", "The quadrupole coupling of Al may be somewhat too small, through its PAW file."], "structure_in_HSE06": {"in_words": "One Mg lies on a 6-fold site of Al, with 6 O at 1.90 to 2.25 Å. One Mg lies on a 6-fold site of Al, with 6 O at 1.90 to 2.25 Å. Those two atoms are 3.00 Å apart.", "atoms_as_element_x_y_z_spin": ["Mg -1.26 -0.76 -0.30 0.00", "Mg 1.26 0.76 0.30 0.00", "O 1.98 2.31 1.12 0.00", "O -1.97 -2.31 -1.12 0.00", "O -2.15 0.78 -1.07 0.03", "O 2.15 -0.78 1.07 0.03", "O -0.49 0.67 1.27 0.72", "O 0.50 -0.67 -1.26 0.72", "O -0.46 -1.97 1.13 0.01", "O 0.46 1.97 -1.13 0.01", "O -2.68 -0.65 1.16 0.05", "O 2.68 0.65 -1.16 0.05"]}, "spin_on_all_atoms_by_element": {"HSE06": {"Al": -0.03, "Mg": 0.01, "O": 2.02}, "DD-PBE0": {"Al": -0.03, "Mg": 0.01, "O": 2.02}, "r²SCAN": {"Al": -0.03, "Mg": 0.0, "O": 2.02}, "PBEsol": {"Al": -0.01, "Mg": 0.01, "O": 2.0}}, "isotopes": {"²⁵Mg": {"I": "5/2", "γ/2π_MHz/T": -2.608, "Q_barn": 0.199, "natural_abundance_percent": 10.0, "tests_on_radicals": {"with s-like spin": {"all_electron_a_in_HSE06_MHz": -177, "VASP's_error_percent": {"HSE06": 0, "r²SCAN": -6, "PBEsol": 0}}, "VASP's_error_in_b_in_HSE06_percent": 1}}, "¹⁷O": {"I": "5/2", "γ/2π_MHz/T": -5.774, "Q_barn": -0.0256, "natural_abundance_percent": 0.038, "tests_on_radicals": {"with s-like spin": {"all_electron_a_in_HSE06_MHz": -275, "VASP's_error_percent": {"HSE06": 3, "r²SCAN": 15, "PBEsol": 6}}, "with pure p spin": {"all_electron_a_in_HSE06_MHz": -58.8, "VASP's_error_percent": {"HSE06": 5, "r²SCAN": 69, "PBEsol": 19}}, "VASP's_error_in_b_in_HSE06_percent": 2}}, "²⁷Al": {"I": "5/2", "γ/2π_MHz/T": 11.103, "Q_barn": 0.1466, "natural_abundance_percent": 100.0, "tests_on_radicals": {"with s-like spin": {"all_electron_a_in_HSE06_MHz": 640, "VASP's_error_percent": {"HSE06": -1, "r²SCAN": -5, "PBEsol": 0}}, "with pure p spin": {"all_electron_a_in_HSE06_MHz": -118, "VASP's_error_percent": {"HSE06": 4, "r²SCAN": 11, "PBEsol": -4}}, "VASP's_error_in_b_in_HSE06_percent": 0}}}, "about_the_shells": "No symmetry was imposed on the runs. The approximate point group has those of the crystal's operations that keep the nearby atoms within 0.07 Å (0.2 Å in a flexible network, if its bonds match), and the main spins and their couplings within 15%, in HSE06 or on a mesh if one was run. Spins and tensors are averaged over it, since the supercell and its k-point often have less symmetry than the defect. Where they split like nuclei by more than that, the group found is too low. A shell is the nuclei of one element that lie about as far from the defect's middle and whose principal values match within about 5% of the largest, by symmetry or by chance. Its values are their mean, and its place, neighbours and axis are those of one of them. Only the defect's own atoms, those with the most spin and the most strongly coupled are given, and none that lies nearly as close to the defect's image in the next cell. The values are for one frozen structure, whose spin can be gathered on fewer atoms than ESR finds. A real centre that hops or tunnels between like distortions shows their average, and one on another of the host's sites may differ.", "approximate_point_group": "Ci", "shells": [{"nucleus": "²⁵Mg", "count": 2, "role": "the defect's own", "place_Å": "-1.26 -0.76 -0.30", "from_the_nearest_atom_with_the_most_spin_Å": 2.01, "neighbours": "6 O at 1.90 to 2.25 Å", "spin_on_each_atom": {"HSE06": 0.003, "DD-PBE0": 0.003, "r²SCAN": 0.001, "PBEsol": 0.003}, "spin_in_its_sphere_in_HSE06": {"s": -0.002, "p": -0.001, "d": 0.001}, "isotropic_a_MHz": {"HSE06": 2.36, "DD-PBE0": 2.33, "r²SCAN": 2.16, "PBEsol": 1.68}, "axial_b_MHz": {"HSE06": 0.23, "DD-PBE0": 0.24, "r²SCAN": 0.17, "PBEsol": 0.14}, "principal_values_in_HSE06_MHz": [2.81, 2.21, 2.05], "axis_of_b_in_HSE06": "-0.32 0.79 -0.52", "quadrupole_coupling_eQVzz/h_MHz": {"HSE06": -7.94, "DD-PBE0": -8.32, "r²SCAN": -6.98, "PBEsol": -5.73}, "η_in_HSE06": 0.28}, {"nucleus": "¹⁷O", "count": 2, "role": "the one with the most spin in HSE06", "place_Å": "-0.49 0.67 1.27", "neighbours": "2 Al at 1.84 to 1.96 Å and 2 Mg at 2.01 to 2.25 Å", "spin_on_each_atom": {"HSE06": 0.724, "DD-PBE0": 0.777, "r²SCAN": 0.609, "PBEsol": 0.499}, "spin_in_its_sphere_in_HSE06": {"s": 0.011, "p": 0.595}, "isotropic_a_MHz": {"HSE06": -21.4, "DD-PBE0": -24.4, "r²SCAN": -37.2, "PBEsol": -9.59}, "core's_part_of_a_in_HSE06_MHz": 47.1, "axial_b_MHz": {"HSE06": -56.1, "DD-PBE0": -59.9, "r²SCAN": -47.7, "PBEsol": -38.0}, "principal_values_in_HSE06_MHz": [-134, 34.9, 34.6], "axis_of_b_in_HSE06": "0.68 0.13 0.72", "quadrupole_coupling_eQVzz/h_MHz": {"HSE06": -13.0, "DD-PBE0": -14.1, "r²SCAN": -10.6, "PBEsol": -8.04}, "η_in_HSE06": 0.08}, {"nucleus": "¹⁷O", "count": 2, "place_Å": "0.27 2.05 3.22", "from_the_nearest_atom_with_the_most_spin_Å": 2.51, "neighbours": "4 Al at 1.87 to 2.04 Å", "spin_on_each_atom": {"HSE06": 0.131, "DD-PBE0": 0.11, "r²SCAN": 0.148, "PBEsol": 0.149}, "spin_in_its_sphere_in_HSE06": {"s": 0.003, "p": 0.117}, "isotropic_a_MHz": {"HSE06": -8.22, "DD-PBE0": -8.71, "r²SCAN": -11.0, "PBEsol": -4.8}, "core's_part_of_a_in_HSE06_MHz": 9.53, "axial_b_MHz": {"HSE06": -11.5, "DD-PBE0": -9.86, "r²SCAN": -12.6, "PBEsol": -12.0}, "principal_values_in_HSE06_MHz": [-31.2, 3.28, 3.24], "axis_of_b_in_HSE06": "0.19 0.60 0.78", "quadrupole_coupling_eQVzz/h_MHz": {"HSE06": -0.94, "DD-PBE0": -0.93, "r²SCAN": -1.0, "PBEsol": -1.0}, "η_in_HSE06": 0.91}, {"nucleus": "²⁷Al", "count": 2, "place_Å": "-1.25 2.18 2.00", "from_the_nearest_atom_with_the_most_spin_Å": 1.84, "neighbours": "6 O at 1.83 to 2.01 Å", "spin_on_each_atom": {"HSE06": -0.008, "DD-PBE0": -0.008, "r²SCAN": -0.007, "PBEsol": -0.004}, "spin_in_its_sphere_in_HSE06": {"s": -0.003, "p": -0.005, "d": -0.002}, "isotropic_a_MHz": {"HSE06": -12.1, "DD-PBE0": -12.5, "r²SCAN": -10.9, "PBEsol": -9.04}, "axial_b_MHz": {"HSE06": 0.59, "DD-PBE0": 0.65, "r²SCAN": 0.41, "PBEsol": 0.31}, "principal_values_in_HSE06_MHz": [-12.9, -12.6, -11.0], "axis_of_b_in_HSE06": "-0.35 0.82 0.46", "quadrupole_coupling_eQVzz/h_MHz": {"HSE06": 2.89, "DD-PBE0": 2.78, "r²SCAN": 3.11, "PBEsol": 3.47}, "η_in_HSE06": 0.72}, {"nucleus": "¹⁷O", "count": 2, "place_Å": "2.68 0.65 -1.16", "from_the_nearest_atom_with_the_most_spin_Å": 2.55, "neighbours": "3 Al at 1.85 to 1.93 Å and 1 Mg at 2.04 Å", "spin_on_each_atom": {"HSE06": 0.045, "DD-PBE0": 0.039, "r²SCAN": 0.056, "PBEsol": 0.061}, "spin_in_its_sphere_in_HSE06": {"s": 0.001, "p": 0.041}, "isotropic_a_MHz": {"HSE06": -3.08, "DD-PBE0": -3.45, "r²SCAN": -4.11, "PBEsol": -1.79}, "core's_part_of_a_in_HSE06_MHz": 3.31, "axial_b_MHz": {"HSE06": -4.18, "DD-PBE0": -3.71, "r²SCAN": -4.92, "PBEsol": -4.99}, "principal_values_in_HSE06_MHz": [-11.4, 1.16, 1.03], "axis_of_b_in_HSE06": "0.88 0.48 0.06", "quadrupole_coupling_eQVzz/h_MHz": {"HSE06": 3.38, "DD-PBE0": 3.33, "r²SCAN": 3.33, "PBEsol": 3.25}, "η_in_HSE06": 0.12}, {"nucleus": "²⁷Al", "count": 2, "place_Å": "1.24 0.71 -2.44", "from_the_nearest_atom_with_the_most_spin_Å": 1.96, "neighbours": "6 O at 1.83 to 1.98 Å", "spin_on_each_atom": {"HSE06": -0.006, "DD-PBE0": -0.006, "r²SCAN": -0.005, "PBEsol": -0.003}, "spin_in_its_sphere_in_HSE06": {"s": -0.002, "p": -0.003, "d": -0.002}, "isotropic_a_MHz": {"HSE06": -6.59, "DD-PBE0": -6.71, "r²SCAN": -6.09, "PBEsol": -5.42}, "axial_b_MHz": {"HSE06": 0.52, "DD-PBE0": 0.57, "r²SCAN": 0.36, "PBEsol": 0.28}, "principal_values_in_HSE06_MHz": [-7.2, -7.01, -5.56], "axis_of_b_in_HSE06": "-0.32 -0.64 0.70", "quadrupole_coupling_eQVzz/h_MHz": {"HSE06": 2.98, "DD-PBE0": 3.02, "r²SCAN": 2.87, "PBEsol": 3.04}, "η_in_HSE06": 0.66}, {"nucleus": "¹⁷O", "count": 2, "place_Å": "2.15 -0.78 1.07", "from_the_nearest_atom_with_the_most_spin_Å": 2.86, "neighbours": "3 Al at 1.82 to 1.94 Å and 1 Mg at 1.94 Å", "spin_on_each_atom": {"HSE06": 0.029, "DD-PBE0": 0.025, "r²SCAN": 0.039, "PBEsol": 0.042}, "spin_in_its_sphere_in_HSE06": {"s": 0.001, "p": 0.028}, "isotropic_a_MHz": {"HSE06": -1.12, "DD-PBE0": -1.39, "r²SCAN": -1.89, "PBEsol": -0.22}, "core's_part_of_a_in_HSE06_MHz": 2.23, "axial_b_MHz": {"HSE06": -2.48, "DD-PBE0": -2.2, "r²SCAN": -3.12, "PBEsol": -3.29}, "principal_values_in_HSE06_MHz": [-6.09, 1.83, 0.9], "axis_of_b_in_HSE06": "0.73 -0.07 0.68", "quadrupole_coupling_eQVzz/h_MHz": {"HSE06": 2.51, "DD-PBE0": 2.48, "r²SCAN": 2.51, "PBEsol": 2.51}, "η_in_HSE06": 0.28}, {"nucleus": "¹⁷O", "count": 2, "place_Å": "0.45 -0.78 3.24", "from_the_nearest_atom_with_the_most_spin_Å": 2.62, "neighbours": "4 Al at 1.85 to 2.00 Å", "spin_on_each_atom": {"HSE06": 0.026, "DD-PBE0": 0.024, "r²SCAN": 0.031, "PBEsol": 0.032}, "spin_in_its_sphere_in_HSE06": {"p": 0.025}, "isotropic_a_MHz": {"HSE06": -0.7, "DD-PBE0": -1.04, "r²SCAN": -1.27, "PBEsol": -0.09}, "core's_part_of_a_in_HSE06_MHz": 2.01, "axial_b_MHz": {"HSE06": -2.62, "DD-PBE0": -2.49, "r²SCAN": -2.87, "PBEsol": -2.68}, "principal_values_in_HSE06_MHz": [-5.95, 1.95, 1.89], "axis_of_b_in_HSE06": "0.18 -0.51 0.84", "quadrupole_coupling_eQVzz/h_MHz": {"HSE06": 2.18, "DD-PBE0": 2.21, "r²SCAN": 2.02, "PBEsol": 1.95}, "η_in_HSE06": 0.57}], "agreement_between_methods": {"about": "Each is against HSE06. The overlap is 1 − Σ|s − s′|/Σ(|s| + |s′|) over all atoms, and is 1 where their spins are the same. The counts and the mean are over the shells above that have a principal value of 5 MHz or more in HSE06, and the mean is of the changes' sizes, in the principal value whose axis lies nearest to that of HSE06's largest.", "DD-PBE0": {"overlap_of_the_atoms'_spins": 0.95, "shells_with_the_same_sign_of_a": "7 of 7", "same_strongest_shell": true, "mean_change_in_the_largest_principal_value_percent": 5}, "r²SCAN": {"overlap_of_the_atoms'_spins": 0.89, "shells_with_the_same_sign_of_a": "7 of 7", "same_strongest_shell": true, "mean_change_in_the_largest_principal_value_percent": 16}, "PBEsol": {"overlap_of_the_atoms'_spins": 0.78, "shells_with_the_same_sign_of_a": "7 of 7", "same_strongest_shell": true, "mean_change_in_the_largest_principal_value_percent": 16}}, "host_crystal": {"space_group": "R-3c", "primitive_cell_Å": ["-4.7596 0.0000 0.0000", "2.3798 -4.1219 0.0000", "-2.3798 1.3740 4.3321"], "supercell_matrix": [[-2, -3, -1], [0, 2, -1], [3, 0, -1]], "nearest_image_Å": 12.7}, "run_times": ["a rough start in PBEsol or PBEsol+U, an HSE06 relaxation, and the couplings in HSE06 and then in the three other methods, in VASP (190 atoms): 4,171 s on 16 vCPUs (Intel Xeon).", "a rough start in PBEsol or PBEsol+U and an HSE06 relaxation of the other state, in VASP (190 atoms): 2,420 s on 16 vCPUs (Intel Xeon)."]}